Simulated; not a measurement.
{"formula": "Y6Pt2N", "space_group": "P2_1/c", "property": "orbital make-up of the electronic states", "method": {"name": "r²SCAN, with Löwdin's projections of the states", "program": "our DFT code", "known_error": "In our tests on 61 crystals, our DFT code and VASP agreed within 0.05 eV on a centre and 1 point on a share nine times in ten, but another choice of orbitals often changes a share by 10 to 60% of itself, and typically moves a centre by 0.1 eV, or by 0.3 for an early metal's d and 0.7 for a metal's p."}, "notes": ["Our DFT code projects the states on free atoms' orbitals, made orthogonal by Löwdin's method, and our own script averages over energy, so counts and shares are approximate.", "A shell's centre is the mean energy of the middle 80% of its filled states, over all its element's atoms, and its marks are the means around their 10% and 90% points. Its count includes its share of the bonds, so a formally empty shell has one too.", "What a shell has below the lowest energy that is counted, as in the 2s bands of N, O and F, is left out, so its count can be short.", "Energies are from the Fermi level, and states are counted down to −12 eV. A shell may have gaps between its marks, so its centre is a mean and needn't be a level. Weight in a distant band can pull a mark far out, and the centre too.", "Densities of states are of both spins, and are converged to about 5%, except beside narrow peaks and in dips. Those at the Fermi level are averaged over about 0.1 eV, so beside a steep edge they take in its tail.", "The rest of the states lies in shells that aren't named, such as most elements' outer s, or in no orbital, as between the atoms. Most metals' empty p shells aren't projected on, so their neighbours' counts and shares take in part of that weight.", "The d shell of Y is wide enough to take in part of the neighbours' states, so its weight in the filled states and at the Fermi level can be too high.", "These states are calculated without spin–orbit coupling, which would split Pt 5d."], "structure": {"cell": {"a": 6.522, "b": 6.978, "c": 11.433, "beta": 123.54}, "sites": [["Y", "4e", 0.1282, 0.0334, 0.241], ["Y", "4e", 0.2403, 0.6989, 0.0587], ["Y", "4e", 0.3589, 0.1818, 0.056], ["Pt", "4e", 0.2898, 0.088, 0.7548], ["N", "2a", 0, 0, 0]], "relaxed_in": "r²SCAN", "starting_structure": "a calculated one from the Alexandria database"}, "values": {"filled_shells": {"Y 4d": {"electrons_per_atom": 1.9, "centre_eV": -1.99, "lower_mark_eV": -4.2, "upper_mark_eV": -0.2}, "Pt 5d": {"electrons_per_atom": 8.9, "centre_eV": -3.63, "lower_mark_eV": -4.1, "upper_mark_eV": -3.3}, "N 2p": {"electrons_per_atom": 4.2, "centre_eV": -3.75, "lower_mark_eV": -4.4, "upper_mark_eV": -2.4}}, "states_at_the_fermi_level_per_eV_per_atom": 1.0, "mean_states_per_eV_per_atom_in_ranges_from_the_fermi_level": {"−1.5 to 0 eV": 0.65, "−0.3 to 0 eV": 0.87, "0 to 0.3 eV": 0.9, "0 to 1.5 eV": 0.83}, "shares_at_the_fermi_level_percent": {"Y 4d": 79, "Pt 5d": 4, "N 2p": 1, "the rest": 16}, "states_at_the_fermi_level_per_eV_per_atom_of_its_element": {"Y 4d": 1.18, "Pt 5d": 0.18, "N 2p": 0.083}}, "ground_state": {"method": "r²SCAN", "program": "our DFT code", "energy_above_hull_meV_per_atom": 24, "magnetic_order": "none"}, "notes_on_the_results": {"notes": ["Within 1.5 eV of the Fermi level the density of states, per eV and atom and averaged over about 0.1 eV, is highest (1.32) at +1.45 eV. Within 1.5 eV of the Fermi level it is lowest (0.45) at −0.80 eV."]}, "run_times": {"this_property": ["Our DFT code, r²SCAN single point with density of states (18 atoms, 120 k-points, 700-point k-mesh for the density of states): 75 s on 16 vCPUs (AMD EPYC)."]}}